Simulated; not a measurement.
{"formula": "Y2CrMnSi2C", "space_group": "Cm", "property": "Bader charges", "method": {"name": "r²SCAN, with Bader's analysis of the density", "program": "our DFT code", "known_error": "In our tests on over 100 crystals, our DFT code's and VASP's mean charges of an element differed by 0.01 e in the median, and by about 0.3 e at most, in perchlorates, where our DFT code's match a calculation with all the electrons."}, "notes": ["Sites are numbered by element in the order of the structure's list, and are given only where an element's atoms differ by 0.05 e or more.", "A Bader charge is not an oxidation state: in a salt it's usually smaller, and in an alloy it also counts how the atoms share the space.", "Our own script averages the atoms' charges, and gives any maximum of the density on a bond between two like atoms of a non-metal or metalloid to those atoms.", "Electrons between the atoms, as in an electride, count as an atom's unless the density has a maximum there.", "The remaining notes are on the crystal's structure and ground state.", "r²SCAN puts the magnetic metals Cr, Fe and Co too low in energy beside many of their compounds, so one that has been made can seem unstable, most of all where that element is among its competing phases.", "r²SCAN can give a metal moments that are too large, or that the real one lacks, and can choose the wrong order."], "structure": {"cell": {"a": 10.852, "b": 3.815, "c": 7.024, "beta": 127.37}, "sites": [["Y", "2a", 0, 0, 0], ["Y", "2a", 0.1377, 0, 0.5794], ["Cr", "2a", 0.3645, 0, 0.2056], ["Mn", "2a", 0.7724, 0, 0.3719], ["Si", "2a", 0.4295, 0, 0.6127], ["Si", "2a", 0.7056, 0, 0.9645], ["C", "2a", 0.567, 0, 0.2895]], "relaxed_in": "r²SCAN", "starting_structure": "a calculated one from the Open Quantum Materials Database"}, "values": {"mean_charges_e": {"Y": 1.71, "Cr": 0.58, "Mn": 0.31, "Si": -1.24, "C": -1.84}, "charges_of_unlike_sites_e": {"Si1": -1.2, "Si2": -1.27}, "mean_basin_volumes_Å3": {"Y": 14.9, "Cr": 12.6, "Mn": 13.4, "Si": 22.4, "C": 15.1}}, "ground_state": {"method": "r²SCAN", "program": "our DFT code", "energy_above_hull_meV_per_atom": 3, "magnetic_order": "ferrimagnetic"}, "run_times": {"this_property": ["Our DFT code, r²SCAN single point with Bader charges (7 atoms, 756 k-points, spin-polarised): 75 s on 16 vCPUs (AMD EPYC)."]}}